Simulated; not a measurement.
{"formula": "CoNi14Ru", "space_group": "Amm2", "property": "relaxed structure and formation energy", "method": {"name": "r²SCAN", "program": "dft", "known_error": "On magnetic metals in our tests, it missed measured formation enthalpies by 0.08 eV per atom and volumes by 2% on average. Its competing phases and elements may have used any of our builds. Put on one zero, their energies agreed within 0.13 meV per atom in nine of ten, but about one magnetic run in fifty ended in another state."}, "notes": ["A learned potential took the relaxation's first steps, and DFT finished it. No distortion of lower symmetry was looked for, except any that an order of spins or orbitals brings, so the crystal may be unstable against one.", "The hull is built from a list of measured and predicted phases of these elements, in the same method. Most of those were relaxed by a learned potential and then loosely by DFT, which in a few left the potential's cell as it was.", "In our tests the cohesive energies of 22 transition metals missed by 0.4 eV per atom on average, and a compound carries its elements' errors in proportion.", "The states at the Fermi level are averaged over about 0.1 eV.", "A label such as Ni1 counts that element's sites, in the structure's order.", "The formation energy is relative to ferromagnetic fcc Co (lower in r²SCAN than its usual form), ferromagnetic fcc Ni and hcp Ru.", "Our list of phases has no other structure of this formula, so none was compared.", "r²SCAN puts the magnetic metals Cr, Fe and Co too low in energy beside many of their compounds, so one that has been made can seem unstable, most of all where that element is among its competing phases. In our tests, the formation energies of CoSb, Co₂P, Zr₂Co, HfCo₂, FeGe, FeSi and Cr₃Si lay about 0.1 to 0.2 eV per atom above measured ones, but those of Pt's alloys with Cr or Fe (CrPt₃, FePt, FePt₃ and Fe₃Pt) lay about as far below.", "The calculation leaves out spin–orbit coupling, which is strong on Ru, and can change or remove the moments, and with them the order and any gap.", "r²SCAN can give a metal moments that are too large, or that the real one lacks, and can choose the wrong order."], "values": {"formation_energy_eV_per_atom": 0.044, "energy_above_hull_meV_per_atom": 48, "cohesive_energy_eV_per_atom": 4.72, "band_gap_eV": 0.0, "states_at_fermi_level_per_eV_per_atom": 1.06, "unenhanced_sommerfeld_coefficient_mJ_per_K2_per_mol_of_atoms": 2.51, "density_g_per_cm3": 9.42, "volume_Å3_per_atom": 10.82, "magnetic_order": "ferromagnetic", "kind_of_order_is_decided_in_this_method": true, "net_moment_μB_per_formula_unit": 13.52, "dimensions_of_bonding": 3, "is_polar": true, "nearest_neighbours_Å": {"Co–Ni": 2.46, "Ni–Ni": 2.46, "Co–Ru": 2.48}, "neighbours": {"Co": "10 Ni at 2.46 to 2.50 Å and 2 Ru at 2.48 Å [anticuboctahedron]", "Ni1, Ni2 and Ni6": "12 Ni at 2.46 to 2.50 Å [anticuboctahedron]", "Ni3": "1 Co at 2.46 Å and 11 Ni (6 at 2.48 and 5 at 2.49 Å) [cuboctahedron]", "Ni4": "11 Ni at 2.46 to 2.50 Å and 1 Ru at 2.50 Å [cuboctahedron]", "Ni5": "8 Ni at 2.46 to 2.50 Å, 2 Co at 2.47 and 2.49 Å and 2 Ru at 2.48 Å [anticuboctahedron]", "Ni7": "10 Ni at 2.46 to 2.50 Å, 1 Co at 2.50 Å and 1 Ru at 2.51 Å [cuboctahedron]", "Ru": "2 Co at 2.48 Å and 10 Ni (4 at 2.48, 2 at 2.50 and 4 at 2.51 Å) [anticuboctahedron]"}, "lowest_mixture_of_other_formulas": [{"formula": "CoNi8", "space_group": "I4/mmm", "share_of_atoms": 0.562, "formation_energy_eV_per_atom": -0.007, "structure_is_from": "Alexandria"}, {"formula": "Ni", "share_of_atoms": 0.375}, {"formula": "Ru", "share_of_atoms": 0.062}], "energy_above_that_mixture_meV_per_atom": 48}, "structure": {"cell": {"a": 8.11, "b": 4.957, "c": 8.61}, "sites": [["Co", "2a", 0, 0, 0], ["Ni", "2b", 0.5, 0, 0.1684], ["Ni", "2b", 0.5, 0, 0.6694], ["Ni", "4c", 0.2489, 0, 0.836], ["Ni", "4c", 0.2531, 0, 0.3345], ["Ni", "4d", 0, 0.2485, 0.2491], ["Ni", "4e", 0.5, 0.2495, 0.9179], ["Ni", "8f", 0.2522, 0.2476, 0.0857], ["Ru", "2a", 0, 0, 0.4995]], "relaxed_in": "r²SCAN", "before_relaxation": {"source": "a calculated one from the Alexandria database", "space_group": "Amm2", "cell": {"a": 8.193, "b": 5.009, "c": 8.687}, "sites": [["Co", "2a", 0, 0, 0], ["Ni", "2b", 0.5, 0, 0.1656], ["Ni", "2b", 0.5, 0, 0.6659], ["Ni", "4c", 0.2492, 0, 0.8335], ["Ni", "4c", 0.2526, 0, 0.3322], ["Ni", "4d", 0, 0.2485, 0.2481], ["Ni", "4e", 0.5, 0.2497, 0.9156], ["Ni", "8f", 0.2517, 0.2482, 0.0828], ["Ru", "2a", 0, 0, 0.4985]]}}, "run_times": {"relaxation_and_ground_state": ["The learned potential PET-OMat, first guess at the structure, which DFT may not use (16 atoms): 9 s on 4 vCPUs (AMD EPYC).", "r²SCAN single point, 2 runs (16 atoms): 35 s (180 k-points, light settings) and 87 s (48 k-points, spin-polarised) on 4 vCPUs (Intel Xeon).", "r²SCAN single point, 59 runs (spin-polarised): from 22 s (16 atoms, 180 k-points, light settings) to 6.0 min (16 atoms, 1,296 k-points) on 16 vCPUs, summing to 51 min.", "r²SCAN relaxation, 5 runs (16 atoms, spin-polarised): from 73 s (256 k-points, 4 steps) to 3.4 min (1,296 k-points, 4 steps) on 16 vCPUs (Intel Xeon), summing to 12 min.", "r²SCAN single point with band energies (16 atoms, 1,296 k-points, bands at 223 k-points, spin-polarised): 3.5 min on 16 vCPUs (Intel Xeon).", "Together these used 18 vCPU-hours."]}}